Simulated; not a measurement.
{"formula": "LaSc2NiIr2Sn3", "space_group": "Amm2", "property": "electric field gradients and quadrupole couplings", "method": {"name": "r²SCAN", "program": "our DFT code", "known_error": "These runs use's own PAW data, which differ from the ground state's."}, "notes": ["The gradients are for atoms at rest. Vzz is the tensor's principal value of largest size. A coupling is the size of eQVzz/h, for the isotope's tabulated quadrupole moment Q (Stone, IAEA, INDC(NDS)-0833, 2021). A site's number counts its element's sites in the structure's order.", "Spin–orbit coupling is left out, which can move the gradients at and beside Ir and Sn. In our tests it moved some heavy elements' by next to nothing, and Bi's in Bi₂Se₃ by over half."], "caution": "Some of these results are doubtful; see the notes after them.", "structure": {"cell": {"a": 3.725, "b": 12.979, "c": 7.421}, "sites": [["La", "2a", 0, 0, 0], ["Sc", "4d", 0, 0.2041, 0.3851], ["Ni", "2a", 0, 0, 0.5836], ["Ir", "4e", 0.5, 0.1725, 0.0874], ["Sn", "2b", 0.5, 0, 0.3426], ["Sn", "4e", 0.5, 0.1321, 0.7089]], "relaxed_in": "r²SCAN", "starting_structure": "a calculated one from the Open Quantum Materials Database"}, "values": {"sites": {"La": {"Vzz_1e21_V_per_m2": -4.96, "asymmetry": 0.72, "isotope": "139La", "quadrupole_coupling_size_MHz": 24.7, "highest_NQR_line_MHz": 5.0}, "Sc": {"Vzz_1e21_V_per_m2": 3.21, "asymmetry": 0.05, "isotope": "45Sc", "quadrupole_coupling_size_MHz": 17.1, "highest_NQR_line_MHz": 3.66}, "Ni": {"Vzz_1e21_V_per_m2": 4.39, "asymmetry": 0.12, "isotope": "61Ni", "quadrupole_coupling_size_MHz": 17.2, "highest_NQR_line_MHz": 8.62}, "Ir": {"Vzz_1e21_V_per_m2": 39.5, "asymmetry": 0.02, "Vzz_axis": "along a", "isotope": "191Ir", "quadrupole_coupling_size_MHz": 779, "highest_NQR_line_MHz": 389}, "Sn1": {"Vzz_1e21_V_per_m2": null}, "Sn2": {"Vzz_1e21_V_per_m2": -12.2, "asymmetry": 0.13}}}, "ground_state": {"method": "r²SCAN", "program": "our DFT code", "energy_above_hull_meV_per_atom": 114, "magnetic_order": "none"}, "notes_on_the_results": {"notes": ["In 10²¹ V/m², Vzz comes out as +0.11 (asymmetry 0.45) at Sn1. That isn't given as a value, since it changes much with the k-points.", "By Löwdin's projections in our DFT code, Ir's d orbitals hold 8.20 electrons, and dxy + dx²−y² − (dxz + dyz)/2 − dz² is −0.02, with z along the axis of Vzz. These counts move charge from anions to cations, so they compare only between sites with like neighbours, and to about 0.03 electron. A positive imbalance makes Vzz more positive, but uneven p orbitals, which aren't counted, often outweigh it.", "The gradient at Ir is less sure than the known error says.", "The gradient at Ni is less sure than the known error says. In our repeats of gradients over 0.3 × 10²¹ V/m² that passed our other checks, our DFT code's and VASP's sizes differed by over a quarter at 17 of 48 sites of Ni, against 4% of the sites of most other elements.", "At La, Sc, Ni and Sn2, a coarser mesh of k-points may change the gradient by up to a quarter, or by 0.04 × 10²¹ V/m² where it is small."]}, "run_times": {"this_property": ["Our DFT code, r²SCAN single point with electric field gradients (9 atoms, 2,304 k-points): 55 s on 16 vCPUs (Intel Xeon).", "Our DFT code, r²SCAN single point with electric field gradients on a coarser k-mesh as a check (9 atoms, 1,120 k-points): 2.4 min on 4 vCPUs (Intel Xeon).", "Our DFT code, r²SCAN single point (9 atoms, 540 k-points): 67 s on 4 vCPUs (AMD EPYC).", "Together these used 29 vCPU-minutes."]}}